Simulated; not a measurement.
{"series": "Ions by the loss of SH from Si(SH)X3, in the gas", "what_changes": "the ligand X", "about": "These values are gathered from the members' own records, and the series may have further members that aren't given here. A pair of members is compared in the methods that have both. The methods disagree on it if two put it in opposite orders, each by more than any stated margin, and it's otherwise too close to tell if one is within that margin. Signs are counted likewise. A percentage is null where the mean size is within the margin. Agreement between methods doesn't show that they're right.", "quantities": [{"quantity": "the threshold at 0 K of dissociative attachment, with the electron on what is lost, in eV", "methods_and_checks": ["A threshold is the least energy that an electron has to bring for the parts at rest, with no barrier or resonance calculated, and a negative one means that the step gives out energy. Single points in PySCF, in a triple-zeta basis with diffuse functions (quadruple zeta for CCSD(T)), on ωB97X-D3(BJ) structures, with a shared spin–orbit shift and, unless the value is vertical, zero-point energy. A member may never have been made. Each ion has the lowest form that any start reached. Other isomers weren't searched for, and may lie lower. Thresholds of attachment aren't checked against measurements."], "members": [{"member": "e⁻ + SiH3(SH) → SiH3 + SH⁻ (X = H)", "ωB97M-V": 1.5, "PBE0-D3(BJ)": 1.45, "r²SCAN-D4": 1.35, "B2GP-PLYP-D3(BJ)": 1.48, "CCSD(T)": 1.44}, {"member": "e⁻ + SiMe3(SH) → SiMe3 + SH⁻ (X = Me)", "ωB97M-V": 1.85, "PBE0-D3(BJ)": 1.75, "r²SCAN-D4": 1.67, "B2GP-PLYP-D3(BJ)": 1.8, "CCSD(T)": 1.79}, {"member": "e⁻ + SiF3(SH) → SiF3 + SH⁻ (X = F)", "ωB97M-V": 1.93, "PBE0-D3(BJ)": 1.84, "r²SCAN-D4": 1.77, "B2GP-PLYP-D3(BJ)": 1.87, "CCSD(T)": 1.9}, {"member": "e⁻ + SiCl3(SH) → SiCl3 + SH⁻ (X = Cl)", "ωB97M-V": 1.6, "PBE0-D3(BJ)": 1.52, "r²SCAN-D4": 1.41, "B2GP-PLYP-D3(BJ)": 1.57, "CCSD(T)": 1.57}], "agreement": {"margin": 0.05, "all methods": {"on_each_member's_sign": {"agree": 4, "disagree": 0}, "on_each_pair's_order": {"agree": 6, "disagree": 0}}, "PBE0-D3(BJ) against ωB97M-V": {"on_each_member's_sign": {"agree": 4, "disagree": 0}, "on_each_pair's_order": {"agree": 6, "disagree": 0}, "mean_difference": -0.08, "mean_absolute_difference_as_percent_of_the_mean_size": 4.7, "mean_absolute_difference_in_changes_between_members_as_percent_of_their_mean_size": 10.4}, "r²SCAN-D4 against ωB97M-V": {"on_each_member's_sign": {"agree": 4, "disagree": 0}, "on_each_pair's_order": {"agree": 6, "disagree": 0}, "mean_difference": -0.17, "mean_absolute_difference_as_percent_of_the_mean_size": 9.9, "mean_absolute_difference_in_changes_between_members_as_percent_of_their_mean_size": 9.1}, "B2GP-PLYP-D3(BJ) against ωB97M-V": {"on_each_member's_sign": {"agree": 4, "disagree": 0}, "on_each_pair's_order": {"agree": 6, "disagree": 0}, "mean_difference": -0.04, "mean_absolute_difference_as_percent_of_the_mean_size": 2.3, "mean_absolute_difference_in_changes_between_members_as_percent_of_their_mean_size": 9.1}, "CCSD(T) against ωB97M-V": {"on_each_member's_sign": {"agree": 4, "disagree": 0}, "on_each_pair's_order": {"agree": 6, "disagree": 0}, "mean_difference": -0.045, "mean_absolute_difference_as_percent_of_the_mean_size": 2.6, "mean_absolute_difference_in_changes_between_members_as_percent_of_their_mean_size": 7.8}}}, {"quantity": "the threshold at 0 K of dissociative ionisation, in eV", "methods_and_checks": ["A threshold is the least energy that an electron has to bring for the parts at rest, with no barrier or resonance calculated, and a negative one means that the step gives out energy. Single points in PySCF, in a triple-zeta basis with diffuse functions (quadruple zeta for CCSD(T)), on ωB97X-D3(BJ) structures, with a shared spin–orbit shift and, unless the value is vertical, zero-point energy. A member may never have been made. Each ion has the lowest form that any start reached. Other isomers weren't searched for, and may lie lower. The check that follows covers only the members that are marked as within it. On 16 measured thresholds of dissociative ionisation (of halomethanes, three hydrides and three carbonyls), ωB97M-V is off by a mean of 0.25 eV (2.1%), which passes the limit of 3% that was set beforehand, as do its trends."], "members": [{"member": "e⁻ + SiH3(SH) → SiH3⁺ + SH + 2 e⁻ (X = H)", "ωB97M-V": 11.74, "PBE0-D3(BJ)": 11.87, "r²SCAN-D4": 11.9, "B2GP-PLYP-D3(BJ)": 11.67, "CCSD(T)": 11.79}, {"member": "e⁻ + SiMe3(SH) → SiMe3⁺ + SH + 2 e⁻ (X = Me)", "ωB97M-V": 10.17, "PBE0-D3(BJ)": 10.18, "r²SCAN-D4": 10.17, "B2GP-PLYP-D3(BJ)": 10.15, "CCSD(T)": 10.29}, {"member": "e⁻ + SiF3(SH) → SiF3⁺ + SH + 2 e⁻ (X = F)", "ωB97M-V": 13.2, "PBE0-D3(BJ)": 13.27, "r²SCAN-D4": 13.22, "B2GP-PLYP-D3(BJ)": 13.16, "CCSD(T)": 13.22}, {"member": "e⁻ + SiCl3(SH) → SiCl3⁺ + SH + 2 e⁻ (X = Cl)", "ωB97M-V": 11.61, "PBE0-D3(BJ)": 11.66, "r²SCAN-D4": 11.59, "B2GP-PLYP-D3(BJ)": 11.58, "CCSD(T)": 11.65}], "agreement": {"margin": 0.05, "all methods": {"on_each_member's_sign": {"agree": 4, "disagree": 0}, "on_each_pair's_order": {"agree": 6, "disagree": 0}}, "PBE0-D3(BJ) against ωB97M-V": {"on_each_member's_sign": {"agree": 4, "disagree": 0}, "on_each_pair's_order": {"agree": 6, "disagree": 0}, "mean_difference": 0.065, "mean_absolute_difference_as_percent_of_the_mean_size": 0.6, "mean_absolute_difference_in_changes_between_members_as_percent_of_their_mean_size": 4.1}, "r²SCAN-D4 against ωB97M-V": {"on_each_member's_sign": {"agree": 4, "disagree": 0}, "on_each_pair's_order": {"agree": 6, "disagree": 0}, "mean_difference": 0.04, "mean_absolute_difference_as_percent_of_the_mean_size": 0.4, "mean_absolute_difference_in_changes_between_members_as_percent_of_their_mean_size": 6.1}, "B2GP-PLYP-D3(BJ) against ωB97M-V": {"on_each_member's_sign": {"agree": 4, "disagree": 0}, "on_each_pair's_order": {"agree": 6, "disagree": 0}, "mean_difference": -0.04, "mean_absolute_difference_as_percent_of_the_mean_size": 0.3, "mean_absolute_difference_in_changes_between_members_as_percent_of_their_mean_size": 1.7}, "CCSD(T) against ωB97M-V": {"on_each_member's_sign": {"agree": 4, "disagree": 0}, "on_each_pair's_order": {"agree": 6, "disagree": 0}, "mean_difference": 0.0575, "mean_absolute_difference_as_percent_of_the_mean_size": 0.5, "mean_absolute_difference_in_changes_between_members_as_percent_of_their_mean_size": 3.4}}}, {"quantity": "the threshold at 0 K of dissociative attachment, with the electron on what remains, in eV", "methods_and_checks": ["A threshold is the least energy that an electron has to bring for the parts at rest, with no barrier or resonance calculated, and a negative one means that the step gives out energy. Single points in PySCF, in a triple-zeta basis with diffuse functions (quadruple zeta for CCSD(T)), on ωB97X-D3(BJ) structures, with a shared spin–orbit shift and, unless the value is vertical, zero-point energy. A member may never have been made. Each ion has the lowest form that any start reached. Other isomers weren't searched for, and may lie lower. Thresholds of attachment aren't checked against measurements."], "members": [{"member": "e⁻ + SiH3(SH) → SiH3⁻ + SH (X = H)", "ωB97M-V": 2.32, "PBE0-D3(BJ)": 2.33, "r²SCAN-D4": 2.29, "B2GP-PLYP-D3(BJ)": 2.41, "CCSD(T)": 2.32}, {"member": "e⁻ + SiMe3(SH) → SiMe3⁻ + SH (X = Me)", "ωB97M-V": 3.2, "PBE0-D3(BJ)": 3.23, "r²SCAN-D4": 3.19, "B2GP-PLYP-D3(BJ)": 3.21, "CCSD(T)": 3.12}, {"member": "e⁻ + SiF3(SH) → SiF3⁻ + SH (X = F)", "ωB97M-V": 1.65, "PBE0-D3(BJ)": 1.74, "r²SCAN-D4": 1.81, "B2GP-PLYP-D3(BJ)": 1.74, "CCSD(T)": 1.76}, {"member": "e⁻ + SiCl3(SH) → SiCl3⁻ + SH (X = Cl)", "ωB97M-V": 0.84, "PBE0-D3(BJ)": 0.92, "r²SCAN-D4": 0.93, "B2GP-PLYP-D3(BJ)": 0.9, "CCSD(T)": 0.91}], "agreement": {"margin": 0.05, "all methods": {"on_each_member's_sign": {"agree": 4, "disagree": 0}, "on_each_pair's_order": {"agree": 6, "disagree": 0}}, "PBE0-D3(BJ) against ωB97M-V": {"on_each_member's_sign": {"agree": 4, "disagree": 0}, "on_each_pair's_order": {"agree": 6, "disagree": 0}, "mean_difference": 0.0525, "mean_absolute_difference_as_percent_of_the_mean_size": 2.6, "mean_absolute_difference_in_changes_between_members_as_percent_of_their_mean_size": 3.7}, "r²SCAN-D4 against ωB97M-V": {"on_each_member's_sign": {"agree": 4, "disagree": 0}, "on_each_pair's_order": {"agree": 6, "disagree": 0}, "mean_difference": 0.0525, "mean_absolute_difference_as_percent_of_the_mean_size": 3.6, "mean_absolute_difference_in_changes_between_members_as_percent_of_their_mean_size": 8.6}, "B2GP-PLYP-D3(BJ) against ωB97M-V": {"on_each_member's_sign": {"agree": 4, "disagree": 0}, "on_each_pair's_order": {"agree": 6, "disagree": 0}, "mean_difference": 0.0625, "mean_absolute_difference_as_percent_of_the_mean_size": 3.1, "mean_absolute_difference_in_changes_between_members_as_percent_of_their_mean_size": 3.5}, "CCSD(T) against ωB97M-V": {"on_each_member's_sign": {"agree": 4, "disagree": 0}, "on_each_pair's_order": {"agree": 6, "disagree": 0}, "mean_difference": 0.025, "mean_absolute_difference_as_percent_of_the_mean_size": 3.2, "mean_absolute_difference_in_changes_between_members_as_percent_of_their_mean_size": 8.3}}}]}